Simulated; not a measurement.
{"formula": "ZrTi2Ge", "space_group": "Cmcm", "property": "plasma frequency and Fermi velocity", "method": {"name": "r²SCAN", "program": "The DFT code and BoltzTraP2 26.3.1", "known_error": "In our tests on 28 metals, its plasma frequencies missed the measured ones by 13% in the median and were mostly too high, most of all in the magnets Fe and FeSn, at 1.7 and 2.6 times the measured."}, "notes": ["BoltzTraP2 interpolated the bands from 150 irreducible k-points. The sums over the Fermi surface are at 300 K, without spin–orbit coupling. The plasma frequency is Drude's, unscreened. All electrons are taken to have one mean free path λ, which isn't calculated. Correlations that make electrons heavier are left out.", "These are the figures of the magnetic order that is given, and can change much with that order."], "caution": "The crystal's structure or ground state is in some doubt; see the notes after the results.", "structure": {"cell": {"a": 3.853, "b": 19.504, "c": 3.843}, "sites": [["Zr", "4c", 0, 0.1962, 0.25], ["Ti", "4c", 0, 0.5566, 0.25], ["Ti", "4c", 0, 0.9419, 0.25], ["Ge", "4c", 0, 0.341, 0.25]], "relaxed_in": "r²SCAN", "starting_structure": "a calculated one from the Alexandria database"}, "values": {"plasma_frequency_eV": 3.13, "rms_fermi_velocity_1e5_m_per_s": 3.11, "resistivity_times_mean_free_path_1e-16_ohm_m2": 17.1, "lowest_plasma_frequency_eV": 1.79, "highest_plasma_frequency_eV": 3.76, "resistivity_times_mean_free_path_along_best_axis_1e-16_ohm_m2": 11.8, "resistivity_times_mean_free_path_along_worst_axis_1e-16_ohm_m2": 59.0}, "ground_state": {"method": "r²SCAN", "program": "dft", "energy_above_hull_meV_per_atom": 4, "magnetic_order": "antiferromagnetic"}, "notes_on_the_results": {"notes": ["The plasma frequency is 3.76 eV along c, 3.46 along a and 1.79 along b, with a root mean square of 3.13. On their own k-mesh, these sums have 0.70 states per eV and atom at the Fermi level.", "The resistivity times λ is 11.8 × 10⁻¹⁶ Ω m² along c, 13.5 along a and 59.0 along b, with a harmonic mean of 17.1.", "The remaining notes are on the crystal's structure and ground state.", "Only some starts reach its moments, and DFT often gives such a metal moments that the real one lacks, so this one's may not be real."]}, "run_times": {"this_property": ["r²SCAN single point with band energies, 3 runs (16 atoms, 320 k-points, spin-polarised): from 38 s (bands at 68 k-points) to 69 s (bands at 320 k-points) on 16 vCPUs (AMD EPYC), summing to 2.6 min.", "BoltzTraP2, band interpolation and Boltzmann transport, 2 runs (16 atoms, 24 bands): 5 s (68 irreducible k-points) and 6 s (150 irreducible k-points) on 4 vCPUs (AMD EPYC).", "Together these used 42 vCPU-minutes."]}}